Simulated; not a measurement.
{"defect": "interstitial Zn", "place": "6.0 Å into the amorphous HfO₂ from interface 1, amorphous InGa₃Zn₂O₈ under amorphous HfO₂", "stack": "amorphous HfO₂ on amorphous InGa₃Zn₂O₈", "series": ["interstitial Zn in a stack of amorphous HfO₂ on amorphous InGa₃Zn₂O₈, by its depth at interface 1, amorphous InGa₃Zn₂O₈ under amorphous HfO₂"], "model": "The clean cell has 260 atoms and is 11.0 × 11.0 Å in the plane. It repeats 14 Å of amorphous InGa₃Zn₂O₈ and 12 Å of amorphous HfO₂, with no vacuum. The periodic stack has 14 Å of amorphous InGa₃Zn₂O₈ and 12 Å of amorphous HfO₂, with two abrupt interfaces and no hydrogen. Both glasses were melted and quenched together, with walls to keep their cations from mixing, on the learned potential NEP89, and then annealed on the learned potential PET-MAD, while a restraint kept the layers from polarising along the normal. This one was chosen from 8 that r²SCAN relaxed, by their energies, gaps, built-in fields and odd coordinations. It was quenched as InGaZnO₄, and Ga then replaced half of the In, evenly in depth and on the sites with fewer neighbours. r²SCAN aged it by keeping whichever of 601 local disturbances lowered it, and relaxed its atoms and its period at a fixed area. The glass rearranged on that replacement, with atoms moving by up to 2.3 Å, so a site may have other neighbours than in the InGaZnO₄ stack. It is one model of many possible local structures.", "method": "Plane-wave PAW DFT in our DFT code, with waves that fade out about a cutoff of 510 eV and end at 561, the one k-point (¼, ¼, ¼) and 0.01 eV of Gaussian smearing. The meta-GGA r²SCAN and the screened hybrid HSE06 each relaxed all the atoms, at a fixed lattice. The learned potential PET-MAD, which knows no charge, relaxed 76 starts near this site and proposed 32 forms. Rough neutral single points, and then the relaxed states' orbitals, suggested which charges could be stable with the Fermi level between about 0.3 and 4.5 eV on HSE06's scale below. No charge past ±4 was tried, nor past ±2 in a cell that differs from the clean one only by an O atom or an added H. r²SCAN relaxed the likeliest forms, and some that were built by rule, with the charge +2, +1 or 0. In each charge that it held, it also relaxed any new form among the lowest two that another learned potential found from those forms and 32 or more distortions. That search had two rounds, whose starts and forms are counted together, repeats included. The second had more and other distortions, and handed up to twice as many forms to r²SCAN. HSE06 relaxed the lowest of them and further starts, with the charge +2 or +1. Each charge's lowest state was then solved again, in every functional, with a free spin and a search for lower electronic states. A charge counts only if it stays at the defect. Its periodic images are removed by this study's own solution of Komsa and Pasquarello's model, with a Gaussian charge and a fitted dipole between layers of calculated permittivity, lined up at the far atoms. As a check, HSE06 relaxed each state again in a cell of twice the area, without that search. A layer's band edges are calculated apart, in the same functional on a k-mesh, and lined up by the potential at its inner atoms. They are the bulk material's, and lack a thin layer's confinement, though a monolayer's are those of the lone sheet. A crystal's have r²SCAN's shift from spin–orbit coupling, which nothing else has, and a glass's lie in the tails of its bands. No energy has vibrations or temperature.", "known_errors": "Against 10 measured levels of dangling bonds at Si and SiC under SiO₂, HSE06 was 0.58 eV off on average (28% of the gap). That failed our check, as it did no better between like cases than predicting no change. On Si its +1/0 levels were on average 0.31 eV too low (28%), and its 0/−1 levels 0.13 eV too high (12%). On SiC those of a C adatom over a second-layer C, which may not be the measured centre, were 2.01 eV too high (62%). Against 46 measured levels of main-group defects in bulk crystals, placed in the middle of such stacks' channels, HSE06 gave a value for 43, and was 0.13 eV off on average (7% of the gap). That missed our marks, but beat predicting no change between like cases. Against 24 measured levels of transition metals placed likewise, HSE06 was 0.18 eV off on average (13% of the gap). That passed our check. Against 9 measured levels in insulators, which are less surely assigned, HSE06 gave a value for 7, and was 0.54 eV off on average (8% of the insulator's calculated gap), mostly too low. That missed our marks, but beat predicting no change between like cases. Against 36 measured valence offsets at insulators, HSE06 was 0.73 eV off on average (36% of their size), mostly too low. That missed our marks, but beat predicting no change between like cases. HSE06's isotropic hyperfine couplings were a median of 22% from 9 measured ones. That missed our marks, but beat predicting no change between like cases. A 4×4 k-mesh moved r²SCAN's formation energies of seven defects by up to 0.03 eV (about 1%) in a stack on Si that is 12 Å wide, and a Si vacancy's by 0.18 eV (about 5%) in one of 11 Å. The search for forms had one round unless the method says two, and it can miss a lower one, above all in a glass. After one round, a harder search put some charge over 0.1 eV lower in r²SCAN in 18 of 70 random defects, by 0.55 eV on average (19% of those formation energies) and up to 1.3. After two, a third round did so in 8 of 50 others, by 0.47 eV on average (23% of those formation energies) and up to 1.0. A state with fewer than two unpaired electrons had our DFT code's light search for lower electronic states, and its standard one lowered none of 180 such states. In 139 defects, VASP's r²SCAN levels on the same structures differed by 0.02 eV on average (0.8% of the first layer's HSE06 gap).", "notes": ["None of the other charges that were tried gave HSE06 a deep level in that range. This cell can't show a shallow level.", "The defect may have further levels in its own layer's wider gap, since a charge whose orbital lies in the bands of amorphous InGa₃Zn₂O₈ can't be kept on it here.", "In HSE06 the valence band of amorphous HfO₂ reaches into the gap of amorphous InGa₃Zn₂O₈, to 0.52 eV, so a level or a Fermi level under that lies in that band."], "conventions": "Edges, levels and orbitals count from each functional's own valence edge of amorphous InGa₃Zn₂O₈, where that layer comes nearest to the defect. A formation energy has the Fermi level there, and exchanges atoms with hcp Zn. A solid element has its r²SCAN structure, a dense k-mesh, and no spin unless it's Cr, Mn, Fe, Co or Ni. A hybrid's energy for a metal is a doubtful zero, as the program often warned there of an unstable state, and its search lowered Co and Ni by 0.1 to 0.3 eV an atom. Atoms keep their numbers in the clean stack. The near atoms' places count from the defect's centre, with z across the layers. Each is at its periodic image nearest that, so a bond may cross the cell's edge. An IAO charge is an atom's charge in our DFT code's intrinsic atomic orbitals.", "band_edges_eV": {"HSE06": {"amorphous InGa₃Zn₂O₈": {"valence": 0.0, "conduction": 2.86}, "amorphous HfO₂": {"valence": 0.52, "conduction": 6.07}}, "HISS": {"amorphous InGa₃Zn₂O₈": {"valence": 0.0, "conduction": 3.81}, "amorphous HfO₂": {"valence": 0.57, "conduction": 6.93}}, "TASK": {"amorphous InGa₃Zn₂O₈": {"valence": 0.0, "conduction": 2.71}, "amorphous HfO₂": {"valence": 0.37, "conduction": 5.69}}, "r²SCAN": {"amorphous InGa₃Zn₂O₈": {"valence": 0.0, "conduction": 1.71}, "amorphous HfO₂": {"valence": 0.4, "conduction": 4.84}}}, "lowest held charges as the Fermi level rises through the gap of amorphous InGa₃Zn₂O₈": {"HSE06": ["+2"], "HISS": ["+2"], "TASK": ["+2"], "r²SCAN": ["+2"]}, "charge_states": [{"charge": "+2", "formation_energy_eV": {"HSE06": -6.77, "HISS": -8.14, "r²SCAN": -5.08}, "in_HSE06": {"net_spin_moment_mu_B": 0, "atoms": [{"atom": "Zn261", "bonds_angstrom": {"O131": 1.988, "O248": 2.039, "O239": 2.154, "O135": 2.165, "O199": 2.184}, "iao_charge": 1.52}, {"atom": "O64", "bonds_angstrom": {"Hf159": 2.074, "Hf146": 2.114, "Hf173": 2.192}, "bond_angles_degrees": [97.3, 105.0, 147.4], "iao_charge": -0.79, "iao_charge_in_the_clean_stack": -0.82}, {"atom": "Hf180", "bonds_angstrom": {"O139": 2.048, "O87": 2.094, "O199": 2.118, "O246": 2.139, "O239": 2.14, "O92": 2.15}, "iao_charge": 1.57, "iao_charge_in_the_clean_stack": 1.6}, {"atom": "O89", "bonds_angstrom": {"Hf147": 2.117, "Hf172": 2.134, "Hf174": 2.343}, "bond_angles_degrees": [97.0, 129.9, 131.4], "iao_charge": -0.83, "iao_charge_in_the_clean_stack": -0.81}, {"atom": "Hf173", "bonds_angstrom": {"O139": 2.03, "O136": 2.03, "O229": 2.072, "O210": 2.097, "O64": 2.192, "O243": 2.371}, "iao_charge": 1.56, "iao_charge_in_the_clean_stack": 1.55}, {"atom": "O109", "bonds_angstrom": {"Hf171": 1.939, "Zn60": 1.947, "Hf170": 2.08}, "bond_angles_degrees": [96.1, 126.7, 135.9], "iao_charge": -0.89, "iao_charge_in_the_clean_stack": -0.94}, {"atom": "Hf147", "bonds_angstrom": {"O91": 1.936, "O63": 1.963, "O242": 2.026, "O89": 2.117, "O259": 2.165}, "iao_charge": 1.54, "iao_charge_in_the_clean_stack": 1.51}, {"atom": "O131", "bonds_angstrom": {"Zn261": 1.988, "Hf159": 2.055, "Hf175": 2.267, "Hf176": 2.619}, "bond_angles_degrees": [97.4, 97.6, 100.1, 107.1, 108.6, 138.9], "iao_charge": -0.93, "iao_charge_in_the_clean_stack": -0.78}], "new_bonds_angstrom": {"O64–Hf173": 2.19, "O89–Hf174": 2.34, "O131–Hf175": 2.27, "O131–Zn261": 1.99, "O135–Zn261": 2.17, "O199–Zn261": 2.18, "O239–Zn261": 2.15, "O248–Zn261": 2.04}, "broken_bonds_angstrom": {"O64–Hf180": 2.95, "O89–Hf173": 2.85, "O109–Hf147": 3.21, "O131–Hf165": 3.67, "Hf166–O221": 3.16}, "largest_move_of_a_host_atom_angstrom": {"within 5 Å": 1.42, "beyond": 0.51}, "included_correction_for_periodic_images_eV": 0.19, "near_atoms_angstrom": {"Zn261": [0.0, 0.0, 0.0], "O131": [-1.92, -0.4, 0.32], "O248": [1.46, -1.1, -0.91], "O239": [0.65, 1.48, -1.43], "O135": [1.41, -0.32, 1.61], "O199": [-0.34, 1.72, 1.3], "O198": [-1.12, -0.78, -2.17], "O208": [-1.18, -0.88, 2.62], "Hf164": [0.11, -2.43, -1.95], "Hf180": [-0.04, 3.13, -0.25], "O221": [-0.69, -3.08, -0.24], "Hf175": [-2.21, 0.95, 2.12], "Hf168": [2.57, 0.53, -1.85], "Hf159": [-2.97, 0.39, -1.26], "Hf142": [1.7, 1.65, 2.25], "Hf153": [2.87, -1.53, 0.82], "O64": [-1.85, 1.85, -2.22], "Hf146": [-0.42, 0.79, -3.36], "O87": [1.86, 2.89, 0.57], "Hf176": [-1.71, -2.67, 1.61], "O246": [-1.91, 3.98, 0.36], "O139": [-0.55, 4.2, -1.93], "O229": [-0.41, 2.56, -4.4], "O92": [0.37, 5.2, 0.16], "Hf173": [-1.84, 3.69, -3.41], "O243": [-3.08, 4.86, -1.77], "O136": [-3.51, 2.89, -4.24], "Hf170": [3.34, 3.92, -3.59], "Hf174": [-1.3, -4.13, -4.56], "Hf171": [-5.0, 1.5, -3.57], "O210": [-0.87, 4.92, -4.8], "O109": [4.66, 2.57, -4.47], "Hf172": [-4.72, -4.97, -2.49], "O89": [-3.42, -5.06, -4.18], "Zn60": [3.79, 2.55, -6.21], "O242": [5.08, 5.01, -3.86], "O63": [-3.66, 4.19, -6.75], "Hf147": [-4.84, 5.2, -5.56], "O259": [4.52, 4.4, -6.74], "O91": [-5.39, -4.11, -6.33]}}, "change of HSE06's formation energy in a cell of twice the area, eV": -0.1, "higher_forms_without_the_electronic_search": {"HSE06": [{"eV_higher": 0.17, "net_spin_moment_mu_B": 0, "new_bonds_angstrom": {"O64–Hf173": 2.23, "O89–Hf174": 2.37, "O135–Zn261": 2.17, "O198–Zn261": 2.15, "O199–Zn261": 2.01, "O239–Zn261": 2.13, "O248–Zn261": 2.01}, "broken_bonds_angstrom": {"O109–Hf147": 3.18}}], "r²SCAN": [{"eV_higher": 0.15, "net_spin_moment_mu_B": 0, "new_bonds_angstrom": {"O135–Zn261": 2.16, "O198–Zn261": 2.14, "O199–Zn261": 1.98, "O239–Zn261": 2.18, "O248–Zn261": 2.01}, "broken_bonds_angstrom": {"O109–Hf147": 2.91}}]}}], "charges_tried_and_not_held": {"HSE06": {"+1": "an electron lay in the stack's own empty states, wholly or in part"}, "r²SCAN": {"+1": "an electron lay in the stack's own empty states, wholly or in part", "0": "an electron lay in the stack's own empty states, wholly or in part"}}, "agreement_of_the_functionals": {"formation_energies_of_one_sign": "1 of 1"}, "run_times": ["r²SCAN relaxation in our DFT code (260 atoms): 227 s on 16 vCPUs (AMD EPYC).", "search of the defect's forms with the learned potential PET-MAD, 2 runs (261 atoms): 417 to 515 s each on 16 vCPUs (AMD EPYC).", "r²SCAN single point with a search for lower states in our DFT code (260 atoms): 201 s on 32 vCPUs (AMD EPYC).", "r²SCAN rough single points on the proposed forms in our DFT code, 4 runs (261 atoms): 267 to 318 s each on 16 vCPUs (AMD EPYC 9755, Intel Xeon Platinum 8488C).", "r²SCAN relaxation in our DFT code, 13 runs (260 to 261 atoms): 16 to 32 s each on one H100.", "relaxations with a learned potential, and not DFT, 2 runs (261 atoms): 10 to 12 s each on one shared H100.", "r²SCAN single point with a search for lower states in our DFT code, 2 runs (261 atoms): 18 to 19 s each on one H100.", "HSE06 relaxation in our DFT code (260 atoms): 405 s on 32 vCPUs (AMD EPYC).", "HSE06 single point with a search for lower states in our DFT code (260 atoms): 1,134 s on 32 vCPUs (AMD EPYC).", "HSE06 relaxation in our DFT code, 4 runs (261 to 521 atoms): 29 to 68 s each on one H100.", "HSE06 single point with a search for lower states in our DFT code (261 atoms): 64 s on one H100.", "HISS single point with a search for lower states in our DFT code (261 atoms): 88 s on one H100.", "HISS single point with a search for lower states in our DFT code (260 atoms): 1,857 s on 32 vCPUs (Intel Xeon).", "TASK single point with a search for lower states in our DFT code (261 atoms): 19 s on one H100.", "TASK single point with a search for lower states in our DFT code (260 atoms): 219 s on 32 vCPUs (AMD EPYC).", "HSE06 relaxation in our DFT code (520 atoms): 54 s on one H200."]}